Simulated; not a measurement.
{"material": "amorphous SiO₂/largely crystalline HfO₂ with an oxide layer of 50% Al and 50% Tc", "family": "dipole layers between amorphous silica and largely crystalline hafnia", "design": {"dopant": "Tc", "codopant": "Al", "share": 50}, "added_cations_1e14_per_cm2": {"Al": 3.63, "Tc": 3.63}, "method": "Learned potentials made this structure. NEP89 quenched the two films, and PET-MAD relaxed them, and then, with every mass set to 25 u, melted the middle of the stack at 5000 K, held it at 3200 K for 4.5 ps, cooled it to 1400 K in 9 ps and then to 100 K, and relaxed it. r²SCAN at 500 eV (PAW, Γ point, dipole correction) then relaxed it for up to 12 steps, towards 0.12 eV/Å. Atoms tagged 0 stayed where the potentials put them, and those tagged 2 moved as one body. The undoped stacks' and crystalline oxides' values were calculated beforehand in the DFT code, with the same PAW files. A threshold shift is the vacuum step of a blank, which is the same stack with a layer of HfO₂, less this stack's. In trials with Tc alone, no chain of bonds joined the silica to the hafnia in 8 of 11 cells. The shift of such a cell is that of two separate faces with the oxide between them, and not of a bonded gate stack.", "check_against_measurements": "This method missed its check: for six elements, differences between mean shifts were 0.32 V off, where 0.25 was allowed and predicting no change gives 0.44. That supports a large change's direction, and not its size. The other quantities are unchecked. Measured with Al alone, in other stacks: +40 mV for each 10¹⁴/cm² (Suarez-Segovia et al., IEEE Electron Device Letters), and +0.12 V for 0.56 nm of its oxide (Zheng et al., IEEE Transactions on Electron Devices, 2022). No measured shift was compared for Tc.", "limits": "There is no silicon channel, gate metal or fixed charge, and the layer was put at the interface by hand. The potentials have no explicit long-range electrostatics. PET-MAD's energies favour large dipoles more than r²SCAN's do, so it probably exaggerates differences between layers. The slab's free faces can set its gap. The melt's height is fixed by an assumed volume for each oxide, which the added thickness mostly repeats.", "note": "This is one small glass. Its step scatters from glass to glass by 0.6 to 1.2 V, depending on the layer, so only the mean of many is a prediction. A state's shares are as the DFT code divides it among the atoms, and another division would give other shares.", "zero_of_the_shifts": "The blank only adds HfO₂ to HfO₂, which should shift nothing, yet its vacuum step lies 0.26 ± 0.05 V from that of the stack with no layer, for an unknown cause. So the zero of these shifts is unsure by about that much, and those from the blank were mostly more negative than the measured ones.", "left_out_of_the_mean_because": "the gap was under 0.2 eV", "r2SCAN": {"vacuum_step_hafnia_less_silica_eV": -2.521, "slab_gap_eV": 0.026, "highest_filled_state_shares": {"O": 0.95, "Si": 0.05, "Hf": 0.0, "Al": 0.0, "Tc": 0.0}, "lowest_empty_state_shares": {"O": 0.47, "Si": 0.0, "Hf": 0.03, "Al": 0.0, "Tc": 0.5}, "threshold_shift_V": 0.66, "largest_force_left_eV_per_angstrom": 0.093, "dopants": {"Al": {"effective_coordination_number": 4.29, "oxygen_bond_angstrom": 1.798, "share_of_its_oxygens_on_Si": 0.0, "share_of_its_oxygens_on_Hf": 0.8}, "Tc": {"effective_coordination_number": 4.06, "oxygen_bond_angstrom": 1.746, "share_of_its_oxygens_on_Si": 0.12, "share_of_its_oxygens_on_Hf": 0.47}}, "Si_O_Si_bridges": 45, "oxygens_on_one_Si": 6, "O_O_bonds": 0}, "structure_from_the_learned_potentials": {"cell_angstrom": [10.5, 10.5, 30.0], "elements": "O O O O Si O Si O O O O O Si O O Si Si Si O Si Si O O O Si O Si O O Si O O O Si O O O O O Si Si O O Si O O O O O Si Si O O O O O O Si Si O Si O O O Si Si O O Si O O Si O Hf Hf O O O O O O O O O O O O Hf O O Hf Hf O O O Hf Hf O O Hf O Hf Hf O Hf Hf Hf Hf O O Hf O Hf O O O O O O O O O O Hf O O O O Hf Hf Hf Hf O O O O Hf O Hf O O Hf O O O O O Al O O O O O O O O O O Tc O Al Tc O O O Tc O Al O Tc O Al", "tags": "0100111100100001010001101111000100100000111011001000101111110001101011012121122222111221122212221112111211211122221211112111212221121222222121111111111111111111111111111111", "positions_angstrom": [[7.958, 3.794, 7.423], [6.16, 8.753, 9.832], [5.118, 6.359, 5.122], [9.864, 5.05, 5.872], [3.134, 9.166, 9.414], [1.114, 3.374, 9.834], [4.3, 3.718, 9.922], [9.562, 6.51, 16.33], [9.252, 0.925, 7.574], [0.346, 1.408, 5.441], [9.802, 2.79, 11.464], [6.62, 9.999, 7.436], [1.799, 3.466, 8.385], [5.679, 4.941, 7.211], [5.818, 0.955, 5.264], [2.528, 7.823, 13.373], [1.825, 1.175, 6.118], [6.962, 7.691, 10.707], [1.164, 7.209, 6.329], [4.845, 2.131, 5.814], [5.746, 4.946, 5.579], [5.89, 3.647, 9.474], [6.577, 0.321, 12.37], [1.703, 10.051, 6.124], [2.868, 1.113, 11.285], [5.818, 6.855, 11.472], [0.166, 6.843, 11.988], [7.706, 6.656, 9.75], [5.318, 7.782, 7.452], [0.31, 5.913, 6.903], [3.46, 8.271, 5.778], [3.716, 2.387, 10.72], [8.858, 8.914, 8.603], [5.643, 9.071, 8.386], [7.846, 8.672, 11.669], [2.117, 8.838, 8.203], [7.311, 4.863, 5.114], [4.976, 3.59, 5.062], [1.847, 2.175, 7.406], [2.095, 8.552, 6.604], [9.27, 6.449, 9.438], [8.001, 4.432, 17.663], [7.875, 0.392, 10.018], [9.296, 1.217, 5.944], [9.725, 7.083, 13.283], [3.37, 3.8, 8.617], [4.357, 10.012, 8.703], [9.771, 6.56, 7.929], [10.123, 7.28, 10.537], [6.4, 3.652, 7.895], [5.002, 7.804, 5.852], [8.697, 2.614, 5.368], [1.406, 7.894, 12.214], [8.28, 0.032, 5.395], [10.37, 0.562, 9.845], [9.305, 0.346, 12.22], [4.039, 5.089, 10.775], [9.098, 10.456, 8.908], [7.926, 10.302, 11.523], [3.596, 6.782, 12.744], [6.719, 10.214, 5.799], [3.318, 1.574, 5.541], [5.481, 2.404, 7.324], [1.395, 1.388, 11.901], [10.361, 1.253, 11.317], [8.514, 4.124, 5.926], [2.575, 10.291, 10.409], [6.064, 8.851, 5.174], [10.483, 4.092, 10.78], [2.274, 5.067, 15.901], [1.253, 4.799, 7.636], [4.232, 6.629, 11.248], [6.382, 2.409, 23.114], [8.884, 9.528, 20.563], [7.847, 2.407, 24.507], [7.703, 0.673, 20.798], [3.282, 9.162, 13.956], [1.129, 5.91, 23.117], [1.129, 9.414, 23.114], [1.132, 2.413, 23.124], [9.105, 9.423, 22.916], [3.893, 7.663, 24.873], [8.992, 1.432, 16.766], [0.627, 0.748, 18.15], [2.668, 7.718, 20.686], [6.699, 4.155, 24.936], [3.856, 9.424, 22.918], [6.495, 8.794, 17.23], [7.937, 9.67, 18.608], [3.891, 4.161, 24.884], [5.269, 7.658, 23.407], [7.852, 5.906, 24.506], [10.173, 0.695, 21.23], [1.454, 7.662, 24.926], [9.107, 2.41, 22.925], [5.263, 0.66, 23.406], [2.729, 8.755, 16.122], [0.436, 9.373, 16.046], [1.985, 5.634, 19.393], [0.013, 0.663, 23.409], [1.715, 7.466, 14.767], [9.436, 10.122, 17.28], [3.613, 5.886, 20.801], [6.704, 7.658, 24.932], [9.012, 6.004, 20.869], [9.952, 7.865, 15.1], [7.852, 9.411, 24.503], [1.059, 7.56, 19.356], [9.858, 6.168, 19.04], [4.691, 8.473, 16.399], [2.601, 5.91, 24.503], [6.379, 9.409, 23.117], [2.6, 2.411, 24.511], [9.139, 4.162, 24.88], [5.373, 8.839, 19.14], [1.448, 0.66, 24.935], [4.756, 0.626, 21.303], [10.279, 9.141, 19.074], [10.361, 4.261, 21.274], [7.325, 2.17, 18.56], [9.138, 0.659, 24.881], [9.91, 2.825, 19.138], [2.064, 7.855, 17.702], [8.857, 2.214, 20.831], [6.696, 0.66, 24.932], [2.231, 2.931, 17.766], [3.89, 0.663, 24.88], [1.451, 4.164, 24.938], [0.016, 7.662, 23.404], [4.104, 9.28, 20.672], [1.159, 3.853, 19.79], [0.015, 4.159, 23.412], [7.759, 7.614, 20.678], [9.106, 5.912, 22.92], [9.144, 7.664, 24.873], [3.859, 5.907, 22.92], [2.6, 9.414, 24.501], [3.856, 2.415, 22.925], [5.264, 4.156, 23.411], [9.463, 4.86, 9.817], [6.38, 5.906, 23.121], [4.017, 2.452, 20.774], [5.121, 7.615, 21.32], [5.307, 0.438, 14.838], [3.913, 0.608, 12.44], [2.163, 1.981, 19.984], [2.874, 0.289, 16.835], [6.192, 4.427, 19.934], [7.794, 4.318, 20.593], [6.078, 0.32, 17.146], [1.863, 2.537, 14.947], [10.377, 3.77, 16.552], [10.338, 7.601, 21.25], [3.594, 7.787, 10.229], [5.417, 2.82, 16.579], [5.14, 4.174, 21.382], [7.175, 7.078, 18.102], [2.687, 4.055, 21.121], [5.745, 1.854, 17.891], [5.298, 5.895, 19.548], [6.244, 7.404, 19.747], [5.167, 10.173, 13.377], [0.553, 5.227, 11.838], [2.464, 9.895, 19.459], [5.747, 8.616, 13.522], [2.298, 0.822, 18.417], [5.17, 3.215, 19.228], [8.945, 2.977, 17.591], [4.285, 1.136, 18.832], [1.578, 3.584, 16.219], [8.26, 8.925, 16.004], [8.6, 6.033, 17.684]]}, "structure_after_r2SCAN": {"cell_angstrom": [10.5, 10.5, 30.0], "elements": "O O O O Si O Si O O O O O Si O O Si Si Si O Si Si O O O Si O Si O O Si O O O Si O O O O O Si Si O O Si O O O O O Si Si O O O O O O Si Si O Si O O O Si Si O O Si O O Si O Hf Hf O O O O O O O O O O O O Hf O O Hf Hf O O O Hf Hf O O Hf O Hf Hf O Hf Hf Hf Hf O O Hf O Hf O O O O O O O O O O Hf O O O O Hf Hf Hf Hf O O O O Hf O Hf O O Hf O O O O O Al O O O O O O O O O O Tc O Al Tc O O O Tc O Al O Tc O Al", "tags": "0100111100100001010001101111000100100000111011001000101111110001101011012121122222111221122212221112111211211122221211112111212221121222222121111111111111111111111111111111", "positions_angstrom": [[7.958, 3.794, 7.423], [6.188, 8.754, 9.825], [5.118, 6.359, 5.122], [9.864, 5.05, 5.872], [3.155, 9.123, 9.404], [1.131, 3.314, 9.832], [4.318, 3.634, 9.911], [9.991, 5.917, 16.381], [9.252, 0.925, 7.574], [0.346, 1.408, 5.441], [9.833, 2.747, 11.483], [6.62, 9.999, 7.436], [1.799, 3.466, 8.385], [5.679, 4.941, 7.211], [5.818, 0.955, 5.264], [2.681, 7.628, 13.392], [1.825, 1.175, 6.118], [7.003, 7.673, 10.663], [1.164, 7.209, 6.329], [4.845, 2.131, 5.814], [5.746, 4.946, 5.579], [5.908, 3.603, 9.474], [6.603, 0.304, 12.398], [1.703, 10.051, 6.124], [2.9, 1.034, 11.321], [5.882, 6.767, 11.368], [0.253, 6.74, 12.026], [7.782, 6.659, 9.721], [5.318, 7.782, 7.452], [0.31, 5.913, 6.903], [3.46, 8.271, 5.778], [3.75, 2.294, 10.727], [8.858, 8.914, 8.603], [5.643, 9.071, 8.386], [7.876, 8.641, 11.653], [2.117, 8.838, 8.203], [7.311, 4.863, 5.114], [4.976, 3.59, 5.062], [1.847, 2.175, 7.406], [2.095, 8.552, 6.604], [9.338, 6.404, 9.459], [8.497, 3.864, 17.968], [7.892, 0.375, 10.029], [9.296, 1.217, 5.944], [9.85, 6.885, 13.36], [3.375, 3.756, 8.622], [4.357, 10.012, 8.703], [9.771, 6.56, 7.929], [10.193, 7.215, 10.587], [6.4, 3.652, 7.895], [5.002, 7.804, 5.852], [8.697, 2.614, 5.368], [1.482, 7.79, 12.326], [8.28, 0.032, 5.395], [10.386, 0.531, 9.849], [9.325, 0.312, 12.229], [4.054, 5.008, 10.743], [9.103, 10.471, 8.907], [7.95, 10.271, 11.532], [3.73, 6.668, 12.669], [6.719, 10.214, 5.799], [3.318, 1.574, 5.541], [5.481, 2.404, 7.324], [1.42, 1.326, 11.916], [10.385, 1.209, 11.329], [8.514, 4.124, 5.926], [2.62, 10.194, 10.473], [6.064, 8.851, 5.174], [10.524, 4.034, 10.786], [2.739, 4.323, 15.776], [1.253, 4.799, 7.636], [4.3, 6.548, 11.155], [7.063, 1.781, 23.226], [9.477, 8.925, 20.703], [8.528, 1.779, 24.618], [8.342, 0.087, 20.968], [3.421, 8.948, 14.043], [1.81, 5.282, 23.229], [1.811, 8.786, 23.226], [1.813, 1.785, 23.236], [9.786, 8.795, 23.028], [4.574, 7.035, 24.985], [9.581, 0.882, 16.918], [1.145, 0.115, 18.422], [3.32, 7.083, 20.801], [7.38, 3.527, 25.048], [4.538, 8.796, 23.029], [6.953, 8.213, 17.338], [8.469, 9.098, 18.793], [4.573, 3.533, 24.995], [5.95, 7.03, 23.519], [8.533, 5.278, 24.617], [10.828, 0.073, 21.331], [2.136, 7.034, 25.038], [9.789, 1.782, 23.036], [5.944, 0.032, 23.518], [3.182, 8.193, 16.189], [0.893, 8.811, 16.225], [2.625, 5.035, 19.495], [0.694, 0.034, 23.52], [2.057, 7.014, 14.788], [9.931, 9.556, 17.448], [4.281, 5.262, 20.912], [7.386, 7.029, 25.044], [9.662, 5.368, 20.985], [10.343, 7.361, 15.232], [8.533, 8.783, 24.615], [1.678, 6.95, 19.484], [10.461, 5.57, 19.128], [5.165, 7.936, 16.446], [3.283, 5.282, 24.615], [7.06, 8.781, 23.229], [3.281, 1.783, 24.623], [9.82, 3.533, 24.992], [5.932, 8.213, 19.238], [2.129, 0.032, 25.047], [5.392, 0.006, 21.39], [10.838, 8.506, 19.203], [11.035, 3.642, 21.387], [7.885, 1.524, 18.65], [9.82, 0.031, 24.993], [10.51, 2.258, 19.258], [2.585, 7.274, 17.777], [9.525, 1.603, 20.982], [7.377, 0.032, 25.044], [2.672, 2.352, 17.837], [4.571, 0.034, 24.991], [2.132, 3.536, 25.05], [0.698, 7.034, 23.516], [4.718, 8.653, 20.813], [1.808, 3.259, 19.882], [0.697, 3.531, 23.524], [8.402, 6.976, 20.789], [9.787, 5.284, 23.032], [9.825, 7.036, 24.985], [4.54, 5.279, 23.032], [3.282, 8.786, 24.613], [4.538, 1.786, 23.037], [5.945, 3.528, 23.523], [9.504, 4.82, 9.838], [7.062, 5.277, 23.233], [4.668, 1.839, 20.879], [5.786, 7.017, 21.429], [5.39, 0.23, 14.911], [3.915, 0.543, 12.538], [2.78, 1.382, 20.108], [3.338, -0.34, 16.981], [6.88, 3.796, 19.986], [8.442, 3.679, 20.768], [6.613, -0.251, 17.148], [2.135, 1.752, 15.087], [10.812, 3.251, 16.662], [11.012, 6.934, 21.368], [3.631, 7.72, 10.176], [6.023, 2.298, 16.676], [5.822, 3.526, 21.474], [7.742, 6.526, 18.201], [3.35, 3.447, 21.207], [6.303, 1.269, 17.947], [5.965, 5.279, 19.679], [6.88, 6.81, 19.855], [5.217, 10.087, 13.392], [0.652, 5.142, 11.827], [3.048, 9.273, 19.628], [5.823, 8.532, 13.39], [2.826, 0.192, 18.58], [5.779, 2.622, 19.304], [9.46, 2.403, 17.779], [4.831, 0.569, 18.88], [1.975, 2.921, 16.27], [8.721, 8.403, 16.164], [9.148, 5.459, 17.811]]}, "run_times": ["melt and quench of 2 cells with the learned potential PET-MAD, 64 runs (172 atoms): 3,551 to 6,414 s each on 4 vCPUs (AMD EPYC, Intel Xeon).", "r²SCAN relaxation, 128 runs (172 atoms): 168 to 1,793 s each on 16 vCPUs (AMD EPYC, Intel Xeon).", "HSE06 single point, 2 runs (172 atoms): 1,101 to 1,253 s each on 16 vCPUs (AMD EPYC, Intel Xeon)."]}